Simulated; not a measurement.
{"title": "GaH(g) → GaH*, on InN(11-20)", "sort": "adsorption of a growth species", "process": "epitaxy on InN from the vapour, or its doping, pretreatment or contamination", "equation": "GaH(g) → GaH*", "surface": "InN(11-20): the unreconstructed a-plane. It is clean. In the equation, * marks a group on the surface.", "molecules": ["gallium monohydride"], "series": [{"series": "adsorption of a growth species, as the crystal changes (reaction: GaH(g) → GaH*; face: (11-20); cover: none)", "what_changes": "the crystal", "here": "InN"}, {"series": "adsorption of a growth species, as the reaction changes (crystal: InN; face: (11-20); cover: none)", "what_changes": "the reaction", "here": "GaH(g) → GaH*"}, {"series": "adsorption of a growth species, as the face changes (reaction: GaH(g) → GaH*; crystal: InN; cover: none)", "what_changes": "the face", "here": "(11-20)"}], "method": {"slab": "The slab has 5 atomic layers, and was built at the bulk's r²SCAN+rVV10 lattice constants. Its lowest layer is held, as is the underside's ending of H. The top's reconstruction and cover were chosen, and weren't tested against others. For this record DFT relaxed all but the 32 held atoms of the slab's 96 (In₄₀N₄₀H₁₆), in a periodic cell of 12.25 by 11.41 Å at 90° (1.40 nm²) that is 25 Å high.", "dft": "Plane-wave PAW DFT in our DFT code, with a cutoff of 510 eV (around which the plane waves fade out), a 2×2 mesh of k-points shifted from Γ by 0.5 and 0.5 of a step, Gaussian smearing of 0.02 eV and a dipole correction. Each gas is one molecule in a box, at the same cutoff. Structures were converged on r²SCAN+rVV10's own forces, to 0.03 eV/Å unless a doubt says otherwise, by our optimiser, in which a learned potential only chooses the next point. Each energy is then a single point with a search for lower electronic states, magnetic ones included. The values in HSE06-D3(BJ), rev-vdW-DF2, RPBE and ωB97M-V are such single points on r²SCAN+rVV10's structures, and not those methods' own minima or saddles. RPBE has no dispersion term, so can put a state that dispersion binds, as it does a large adsorbed molecule, far too high.", "search": "Where a state's sites or forms were searched, that was done with the potential PET-MAD (PET-MAD-S 1.6, learned from r²SCAN without spin), with D3(BJ) added. DFT relaxed the lowest few, and its lowest is given, passing over any that were seen to have split or swapped atoms. A lower form may exist. The potential also began with the molecule inside the surface's bonds, and from the forms that like molecules took on like faces."}, "known_errors": ["This sort of step hasn't been checked against measurements. Where 17 of our saddles' energies from the gas were set against experiments, mostly for small molecules on silicon and metals, r²SCAN+rVV10 was off by 0.38 eV on average (70% of their mean size), and too low in 16. On the same structures the error was 0.30 eV (55%) in rev-vdW-DF2, 0.28 eV (51%) in RPBE.", "On our structures, mostly of non-metals, VASP's single points repeated 133 of r²SCAN+rVV10's barriers to 0.008 eV on average (1% of their mean size), and 159 reaction energies to 0.012 eV (1%). A finer k-mesh moved such values by under 0.01 eV on average (under 1%), and by 0.17 eV at most.", "Energies are electronic ones, extrapolated to no smearing, with no zero-point, thermal or entropy terms and no spin–orbit coupling. They hold for this slab and coverage, and the slab's size wasn't varied for this case."], "values": [{"quantity": "adsorption energy", "definition": "The energy with the molecule in the lowest place that was found, less that of the surface and the molecule apart, so it's negative where it binds. No path from the gas was calculated. Forms in which its metal takes a lattice atom's site, or its ligand passes to the surface, can lie lower, and were passed over.", "eV": {"r²SCAN+rVV10": -3.05, "HSE06-D3(BJ)": -2.95, "rev-vdW-DF2": -2.62, "RPBE": -2.04, "ωB97M-V": -2.72}, "agreement": "The slab's 4 methods with dispersion agree on the sign, and span 0.43 eV, or 14% of r²SCAN+rVV10's value. RPBE, without dispersion, has the same sign as r²SCAN+rVV10."}], "states": {"about": "All of these are r²SCAN+rVV10's, unless a key names another method. An atom's number is its place in the cell, and a bonded neighbour is any atom within about 1.3 times the sum of the covalent radii, which at a saddle can be a mere contact. A slab's gap and edges are those of the whole thin slab at its k-points, surface states and underside included, so they aren't the material's own. Those points omit Γ, so they can overstate even the slab's gap, and serve only to compare states. Where a molecule has no bound empty level, its LUMO is a state of its box. The dipole is the whole cell's, and is positive where its positive end is on top.", "each": [{"state": "the surface", "formula": "In₄₀N₄₀H₁₆", "forms_relaxed_by_dft": 1, "gap_eV": {"r²SCAN+rVV10": 1.49, "HSE06-D3(BJ)": 2.12}, "band_edges_from_the_vacuum_eV": {"r²SCAN+rVV10": {"highest_filled": -5.56, "lowest_empty": -4.07}, "HSE06-D3(BJ)": {"highest_filled": -5.89, "lowest_empty": -3.77}}, "dipole_e_Å": 0.4}, {"state": "GaH in the gas", "formula": "GaH", "bonded_neighbours_Å": {"Ga1": "H2 1.67", "H2": "Ga1 1.67"}, "bader_charges_e": {"Ga1": 0.51, "H2": -0.51}, "homo_lumo_gap_eV": {"r²SCAN+rVV10": 3.02, "HSE06-D3(BJ)": 3.52}}, {"state": "GaH on the surface", "formula": "GaIn₄₀N₄₀H₁₇", "forms_relaxed_by_dft": 7, "bonded_neighbours_Å": {"Ga97": "H98 1.78, N7 1.95, In9 2.80", "H98": "Ga97 1.78, In13 1.94"}, "bader_charges_e": {"Ga97": 0.68, "H98": -0.44}, "gap_eV": {"r²SCAN+rVV10": 1.33, "HSE06-D3(BJ)": 1.92}, "band_edges_from_the_vacuum_eV": {"r²SCAN+rVV10": {"highest_filled": -5.27, "lowest_empty": -3.94}, "HSE06-D3(BJ)": {"highest_filled": -5.55, "lowest_empty": -3.63}}, "dipole_e_Å": 0.5, "positions_Å": "N7 5.02 5.07 14.56; In9 1.02 5.83 14.54; In13 5.12 8.66 14.55; Ga97 3.60 5.86 15.63; H98 4.26 7.50 15.85"}]}, "run_times": ["relaxations with the learned potential PET-MAD and D3(BJ), 3 runs (98 atoms): 50 to 134 s each on 8 vCPUs (AMD EPYC).", "r²SCAN+rVV10 relaxation in our DFT code, with the learned potential PET-MAD choosing the steps, 8 runs (96 to 98 atoms): 49 to 206 s each on 16 vCPUs (AMD EPYC, Intel Xeon, Intel Xeon 6975P-C).", "r²SCAN+rVV10 single point in our DFT code, with a search for lower electronic states, 8 runs (96 to 98 atoms): 141 to 364 s each on 16 vCPUs (AMD EPYC, Intel Xeon).", "rev-vdW-DF2 single point in our DFT code, with a search for lower electronic states, 2 runs (96 to 98 atoms): 92 to 99 s each on 16 vCPUs (Intel Xeon).", "RPBE single point in our DFT code, with a search for lower electronic states, 2 runs (96 to 98 atoms): 78 to 85 s each on 16 vCPUs (AMD EPYC, Intel Xeon).", "HSE06-D3(BJ) single point in our DFT code, with a search for lower electronic states (96 atoms): 1,408 s on 16 vCPUs (Intel Xeon).", "ωB97M-V single point in our DFT code, with a search for lower electronic states (96 atoms): 2,466 s on 16 vCPUs (AMD EPYC).", "r²SCAN+rVV10 relaxation of a molecule in our DFT code, with the learned potential PET-MAD choosing the steps (2 atoms): 13 s on 8 vCPUs (AMD EPYC).", "r²SCAN+rVV10 single point of a molecule in our DFT code, with a search for lower electronic states (2 atoms): 20 s on 8 vCPUs (AMD EPYC).", "rev-vdW-DF2 single point of a molecule in our DFT code, with a search for lower electronic states (2 atoms): 9 s on 8 vCPUs (AMD EPYC).", "RPBE single point of a molecule in our DFT code, with a search for lower electronic states (2 atoms): 7 s on 8 vCPUs (AMD EPYC).", "HSE06-D3(BJ) single point of a molecule in our DFT code, with a search for lower electronic states (2 atoms): 10 s on 8 vCPUs (AMD EPYC).", "ωB97M-V single point of a molecule in our DFT code, with a search for lower electronic states (2 atoms): 28 s on 8 vCPUs (AMD EPYC).", "HSE06-D3(BJ) single point in our DFT code, with a search for lower electronic states (98 atoms): 22 s on one H100.", "ωB97M-V single point in our DFT code, with a search for lower electronic states (98 atoms): 58 s on one H100."]}